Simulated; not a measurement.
{"formula": "InAs", "space_group": "F-43m", "property": "sound speeds, the Debye temperature, and rough estimates of the thermal conductivity", "method": {"name": "Christoffel's equation for sound, starting from the crystal as relaxed in r²SCAN+D3", "program": "dft", "run_in": "r²SCAN+D3", "by_quantity": ["Debye temperature, longitudinal speed of sound, transverse speed of sound: r²SCAN+D3, from the elastic constants"], "in_general": "The elastic constants, from strained cells in the ground state's own method, give the speeds and the Debye temperature. Cahill's model gives the conductivity of a glass, and Slack's formula a rough one for the crystal, with no scattering calculated and the anharmonicity guessed from Poisson's ratio. In our test on 51 measured crystals, with r²SCAN's elastic constants, Slack's was typically off by a factor of 2.6, either way. The ground state's own program gives the stresses. Our own scripts fit the elastic constants to them, and apply the published formulas."}, "values": {"longitudinal_sound_speed_of_a_polycrystal_in_km/s": 4.19, "shear_sound_speed_of_a_polycrystal_in_km/s": 2.28, "Debye_mean_of_the_sound_speeds_in_km/s": 2.51, "highest_sound_speed_in_any_direction_in_km/s": 4.47, "lowest_sound_speed_in_any_direction_in_km/s": 1.82, "acoustic_impedance_of_a_polycrystal_in_MRayl": 23.5, "Debye_temperature_from_the_elastic_constants_in_K": 246, "least_lattice_thermal_conductivity_at_300_K_by_Cahill's_model_in_W/(m_K)": 0.5, "lattice_thermal_conductivity_at_300_K_by_Slack's_formula_in_W/(m_K)": 9.6}, "structure": {"cell": {"a": 6.08}, "sites": [["In", "4a", 0, 0, 0], ["As", "4c", 0.25, 0.25, 0.25]], "relaxed_in": "r²SCAN+D3", "starting_structure": "a measured one from the Crystallography Open Database"}, "notes_on_the_results": {"notes": ["Sound, from the elastic constants by the DFT code's r²SCAN+D3: in a polycrystal 4.19 km/s lengthwise and 2.28 in shear, from a bulk modulus of 59.8 GPa, a shear modulus of 29.0 GPa and a density of 5.61 g/cm³. Its acoustic impedance is 23.5 MRayl.", "The three waves' speeds in km/s are 3.89, 2.64 and 2.64 along a. Over all directions they range from 1.82 to 4.47.", "Debye temperature: 246 K, from a mean speed of 2.51 km/s, which is over the single crystal's directions and weights the slowest waves most.", "Cahill's model gives 0.50 W/(m K) at 300 K for the conductivity that its lattice would have as a glass, which is roughly the least that it could have.", "Slack's formula gives 9.6 W/(m K) at 300 K, for 2 atoms in the primitive cell and a Grüneisen parameter of 1.72, which is only guessed from Poisson's ratio, 0.29. No scattering of phonons was calculated."]}, "run_times": {"this_calculation": ["r²SCAN+D3 relaxation in a fixed cell for the elastic constants, 2 runs (2 atoms, 19×19×19 k-mesh, 3 steps): 35 to 36 s each on 16 vCPUs (Intel Xeon)."]}}